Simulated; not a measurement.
{"formula": "Tl4InBr7", "space_group": "C2/m", "property": "electric field gradients and quadrupole couplings", "method": {"name": "r²SCAN+rVV10", "program": "dft", "known_error": "In our tests on 74 crystals, 83 quadrupole couplings of various elements lay typically 10% from the measured ones, and within 25% four times in five, though small ones can be far off."}, "notes": ["The gradients are for atoms at rest. Vzz is the tensor's principal value of largest size. A coupling is the size of eQVzz/h, for the isotope's tabulated quadrupole moment Q (Stone, IAEA, INDC(NDS)-0833, 2021). A site's number counts its element's sites in the structure's order.", "Spin–orbit coupling is left out, which can move the gradients at and beside Tl and In. In our tests it moved some heavy elements' by next to nothing, and Bi's in Bi₂Se₃ by over half.", "We haven't compared a gradient at Tl1 and Tl2 with measurement, so the known error doesn't cover it.", "The remaining notes are on the crystal's structure and ground state.", "Without spin–orbit coupling, the gap in r²SCAN+rVV10 of a halide of Tl or Pb is typically about 10% too narrow."], "caution": "The crystal's structure or ground state is in some doubt; see the notes after the results.", "values": {"sites": {"Tl1": {"Vzz_1e21_V_per_m2": 5.29, "asymmetry": 0.23}, "Tl2": {"Vzz_1e21_V_per_m2": 9.63, "asymmetry": 0.54}, "In": {"Vzz_1e21_V_per_m2": 13.0, "asymmetry": 0.21, "isotope": "115In", "quadrupole_coupling_size_MHz": 244, "highest_NQR_line_MHz": 40.4}, "Br1": {"Vzz_1e21_V_per_m2": 26.0, "asymmetry": 0.23, "Vzz_axis": "along b (towards a neighbouring In)", "isotope": "79Br", "quadrupole_coupling_size_MHz": 194, "highest_NQR_line_MHz": 97.8}, "Br2": {"Vzz_1e21_V_per_m2": 22.9, "asymmetry": 0.24, "Vzz_axis": "towards a neighbouring In", "isotope": "79Br", "quadrupole_coupling_size_MHz": 171, "highest_NQR_line_MHz": 86.4}, "Br3": {"Vzz_1e21_V_per_m2": 29.6, "asymmetry": 0.04, "Vzz_axis": "towards a neighbouring In", "isotope": "79Br", "quadrupole_coupling_size_MHz": 221, "highest_NQR_line_MHz": 111}, "Br4": {"Vzz_1e21_V_per_m2": 6.0, "asymmetry": 0.19, "Vzz_axis": "towards a neighbouring Tl", "isotope": "79Br", "quadrupole_coupling_size_MHz": 44.8, "highest_NQR_line_MHz": 22.5}}}, "structure": {"cell": {"a": 15.652, "b": 5.52, "c": 10.917, "beta": 119.58}, "sites": [["Tl", "4i", 0.273, 0, 0.6814], ["Tl", "4i", 0.4295, 0, 0.2452], ["In", "2a", 0, 0, 0], ["Br", "2b", 0, 0.5, 0], ["Br", "4i", 0.068, 0, 0.2749], ["Br", "4i", 0.1785, 0, 1.0361], ["Br", "4i", 0.3548, 0, 0.4665]], "relaxed_in": "r²SCAN+rVV10", "starting_structure": "a calculated one from the Alexandria database"}, "ground_state": {"method": "r²SCAN+rVV10", "program": "dft", "energy_above_hull_meV_per_atom": 55, "magnetic_order": "none"}, "notes_on_the_results": {"notes": ["By Löwdin's projections, Br1's p orbital along the axis of Vzz holds 1.62 electrons, and the two across it 1.85 each on average; Br2's p orbital along the axis of Vzz holds 1.64 electrons, and the two across it 1.84 each on average; Br3's p orbital along the axis of Vzz holds 1.60 electrons, and the two across it 1.88 each on average. These counts move charge from anions to cations, so they compare only between sites with like neighbours, and to about 0.03 electron. In our tests such counts followed large changes of a gradient, but not always those of about 10%.", "The remaining notes are on the crystal's structure and ground state.", "The crystal's relaxation moved far from the starting structure."]}, "run_times": {"this_property": ["r²SCAN+rVV10 single point with electric field gradients (12 atoms, 108 k-points): 15 s on 16 vCPUs (Intel Xeon).", "r²SCAN+rVV10 single point (12 atoms, 108 k-points): 15 s on 16 vCPUs (Intel Xeon).", "Together these used 8.0 vCPU-minutes."]}}